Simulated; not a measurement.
{"material": "amorphous SiO₂/largely crystalline HfO₂ with an oxide layer of V", "family": "dipole layers between amorphous silica and largely crystalline hafnia", "design": {"dopant": "V", "codopant": null, "share": 50}, "added_cations_1e14_per_cm2": {"V": 7.26}, "method": "Learned potentials made this structure. NEP89 quenched the two films, and PET-MAD relaxed them, and then, with every mass set to 25 u, melted the middle of the stack at 5000 K, held it at 3200 K for 4.5 ps, cooled it to 1400 K in 9 ps and then to 100 K, and relaxed it. r²SCAN at 500 eV (PAW, Γ point, dipole correction) then relaxed it for up to 12 steps, towards 0.12 eV/Å. Atoms tagged 0 stayed where the potentials put them, and those tagged 2 moved as one body. The undoped stacks' and crystalline oxides' values were calculated beforehand in the DFT code, with the same PAW files. A threshold shift is the vacuum step of a blank, which is the same stack with a layer of HfO₂, less this stack's.", "check_against_measurements": "This method missed its check: for six elements, differences between mean shifts were 0.32 V off, where 0.25 was allowed and predicting no change gives 0.44. That supports a large change's direction, and not its size. The other quantities are unchecked. No measured shift was compared for V.", "limits": "There is no silicon channel, gate metal or fixed charge, and the layer was put at the interface by hand. The potentials have no explicit long-range electrostatics. PET-MAD's energies favour large dipoles more than r²SCAN's do, so it probably exaggerates differences between layers. The slab's free faces can set its gap. The melt's height is fixed by an assumed volume for each oxide, which the added thickness mostly repeats.", "note": "This is one small glass. Its step scatters from glass to glass by 0.6 to 1.2 V, depending on the layer, so only the mean of many is a prediction. A state's shares are as the DFT code divides it among the atoms, and another division would give other shares.", "zero_of_the_shifts": "The blank only adds HfO₂ to HfO₂, which should shift nothing, yet its vacuum step lies 0.26 ± 0.05 V from that of the stack with no layer, for an unknown cause. So the zero of these shifts is unsure by about that much, and those from the blank were mostly more negative than the measured ones.", "threshold_shift_of_all_cells_V": {"mean": -0.254, "standard_error": 0.067, "cells": 125, "mean_from_the_stack_with_no_layer": 0.003}, "r2SCAN": {"vacuum_step_hafnia_less_silica_eV": -1.648, "slab_gap_eV": 2.087, "highest_filled_state_shares": {"Si": 0.0, "O": 0.95, "Hf": 0.05, "V": 0.0}, "lowest_empty_state_shares": {"Si": 0.0, "O": 0.22, "Hf": 0.03, "V": 0.75}, "threshold_shift_V": 0.169, "largest_force_left_eV_per_angstrom": 0.52, "dopants": {"V": {"effective_coordination_number": 3.75, "oxygen_bond_angstrom": 1.711, "share_of_its_oxygens_on_Si": 0.16, "share_of_its_oxygens_on_Hf": 0.61}}, "Si_O_Si_bridges": 44, "oxygens_on_one_Si": 8, "O_O_bonds": 0}, "structure_from_the_learned_potentials": {"cell_angstrom": [10.5, 10.5, 30.0], "elements": "Si O Si O O O O O O Si O O Si O O O Si O O O Si O O O Si O O O O O Si O Si Si Si Si Si Si O O O O O Si Si O O O Si O O Si O Si Si O O Si O Si O O O O Si O O O O O Si O O Hf O O O O O O O O Hf Hf O Hf O O Hf O O O O O O O O O Hf Hf Hf Hf Hf Hf Hf O Hf O O O O O Hf Hf Hf Hf O O O Hf O O O Hf O O O Hf O O O O O Hf Hf O O O O Hf O Hf O O O V O O V O O O O V O O O O O O V V O V O O O V V O O O", "tags": "0010100110000100011111110000010100001110001101101101011001100100011011102112212211121121212121122212121112211112112122112222112222121221121212211111111111111111111111111111", "positions_angstrom": [[4.132, 8.754, 5.905], [2.688, 8.373, 5.203], [8.424, 0.053, 12.341], [7.721, 10.191, 6.266], [7.758, 9.166, 11.897], [3.812, 10.216, 6.513], [1.936, 1.716, 6.024], [3.727, 2.822, 10.155], [3.7, 8.814, 12.395], [5.612, 3.394, 6.617], [0.353, 2.418, 8.113], [10.269, 0.332, 6.619], [8.254, 7.881, 8.44], [9.59, 2.746, 10.294], [8.756, 3.938, 7.876], [3.432, 5.638, 8.323], [9.342, 2.672, 8.707], [1.477, 1.408, 10.481], [3.655, 10.444, 18.96], [6.181, 2.35, 10.54], [4.064, 9.025, 10.826], [5.336, 4.846, 10.574], [7.432, 1.291, 12.469], [1.274, 6.333, 9.819], [0.407, 1.832, 6.575], [3.043, 1.366, 8.293], [9.001, 9.326, 8.423], [4.945, 4.82, 6.194], [0.233, 7.231, 5.525], [1.548, 7.001, 12.406], [9.237, 6.753, 5.963], [3.309, 7.953, 9.859], [8.638, 3.799, 6.249], [2.546, 6.866, 8.948], [3.883, 5.871, 6.768], [1.753, 7.31, 6.05], [0.904, 5.968, 11.344], [6.415, 2.457, 12.142], [3.724, 0.067, 10.442], [9.83, 2.774, 5.748], [2.514, 5.866, 5.873], [5.71, 3.415, 8.221], [7.75, 7.566, 16.371], [1.236, 3.707, 12.967], [7.04, 8.724, 6.047], [4.837, 5.153, 13.261], [0.349, 2.391, 12.629], [8.46, 1.379, 8.229], [5.204, 3.408, 9.788], [9.69, 0.389, 11.389], [4.424, 7.41, 6.793], [6.961, 7.991, 11.133], [5.634, 8.903, 5.243], [5.947, 5.208, 12.069], [0.059, 1.744, 11.18], [9.16, 6.843, 7.586], [8.917, 5.226, 5.535], [2.98, 1.402, 9.887], [7.891, 7.428, 9.922], [3.354, 1.25, 6.724], [6.888, 8.104, 7.569], [9.829, 5.908, 11.854], [7.098, 3.296, 5.952], [4.581, 2.198, 6.213], [8.854, 0.055, 7.379], [2.681, 3.363, 13.543], [5.071, 2.238, 13.038], [1.863, 7.658, 7.67], [6.602, 6.69, 12.029], [5.633, 8.718, 10.575], [3.951, 2.602, 14.138], [8.114, 7.74, 5.3], [9.303, 1.529, 24.742], [7.158, 1.152, 19.383], [6.07, 1.989, 17.965], [6.494, 1.526, 24.793], [9.304, 5.031, 24.74], [8.174, 4.935, 21.147], [1.564, 3.278, 22.981], [4.059, 8.527, 24.744], [8.299, 8.57, 21.188], [3.26, 3.093, 18.826], [1.757, 4.936, 19.353], [0.098, 10.276, 24.369], [8.529, 2.437, 16.206], [4.327, 3.364, 20.658], [4.054, 1.534, 24.738], [2.836, 4.748, 21.026], [7.931, 1.528, 23.27], [2.553, 9.177, 15.615], [4.095, 6.777, 22.784], [0.262, 1.448, 20.724], [9.31, 8.529, 24.743], [1.026, 9.96, 19.355], [2.98, 1.556, 21.016], [4.051, 5.031, 24.744], [6.493, 5.027, 24.794], [4.089, 3.284, 22.784], [4.943, 3.566, 17.588], [5.348, 6.778, 24.369], [4.422, 0.006, 20.771], [2.683, 5.029, 23.268], [9.624, 3.249, 20.599], [8.936, 6.694, 20.58], [1.83, 1.436, 19.231], [6.814, 3.278, 22.98], [0.101, 6.778, 24.365], [8.897, 10.44, 13.895], [0.725, 3.183, 19.143], [8.268, 1.488, 21.108], [4.568, 0.069, 16.596], [9.34, 3.277, 22.786], [8.674, 8.697, 17.634], [2.44, 8.13, 13.718], [7.931, 5.028, 23.269], [6.413, 6.515, 17.303], [9.343, 10.276, 22.785], [1.244, 5.028, 24.791], [8.411, 5.358, 14.174], [9.753, 10.157, 20.749], [1.244, 1.527, 24.797], [6.5, 8.529, 24.795], [6.817, 10.277, 22.977], [5.343, 3.278, 24.367], [5.828, 6.606, 15.181], [2.185, 7.045, 19.254], [6.819, 6.779, 22.983], [5.351, 10.276, 24.368], [1.567, 10.278, 22.981], [4.094, 10.275, 22.786], [7.783, 7.037, 18.897], [9.344, 6.779, 22.783], [6.881, 4.486, 17.093], [2.686, 8.529, 23.27], [2.68, 1.528, 23.27], [1.643, 5.427, 17.327], [6.869, 9.895, 17.447], [1.57, 6.78, 22.975], [9.202, 7.803, 13.781], [0.094, 3.277, 24.37], [3.272, 1.181, 14.614], [7.936, 8.528, 23.271], [1.25, 8.526, 24.792], [8.754, 10.305, 19.046], [1.955, 1.036, 17.172], [9.879, 9.172, 14.498], [0.366, 6.852, 15.276], [5.579, 1.701, 20.706], [2.964, 0.234, 16.035], [9.845, 9.444, 16.201], [8.467, 2.881, 18.948], [0.873, 9.423, 13.746], [0.436, 4.662, 13.984], [9.739, 6.001, 13.661], [4.556, 5.471, 16.918], [6.96, 3.966, 12.4], [1.486, 4.473, 11.556], [0.226, 8.124, 20.839], [5.05, 8.033, 17.85], [10.277, 7.369, 17.969], [8.394, 3.587, 17.268], [1.688, 8.434, 20.009], [3.193, 6.578, 14.793], [5.283, 9.674, 17.987], [4.494, 3.478, 15.419], [9.573, 4.844, 16.968], [5.385, 4.391, 19.397], [0.227, 6.171, 16.812], [4.546, 5.604, 15.012], [10.495, 5.287, 20.238], [6.013, 9.883, 19.734], [2.947, 8.845, 21.112]]}, "structure_after_r2SCAN": {"cell_angstrom": [10.5, 10.5, 30.0], "elements": "Si O Si O O O O O O Si O O Si O O O Si O O O Si O O O Si O O O O O Si O Si Si Si Si Si Si O O O O O Si Si O O O Si O O Si O Si Si O O Si O Si O O O O Si O O O O O Si O O Hf O O O O O O O O Hf Hf O Hf O O Hf O O O O O O O O O Hf Hf Hf Hf Hf Hf Hf O Hf O O O O O Hf Hf Hf Hf O O O Hf O O O Hf O O O Hf O O O O O Hf Hf O O O O Hf O Hf O O O V O O V O O O O V O O O O O O V V O V O O O V V O O O", "tags": "0010100110000100011111110000010100001110001101101101011001100100011011102112212211121121212121122212121112211112112122112222112222121221121212211111111111111111111111111111", "positions_angstrom": [[4.132, 8.754, 5.905], [2.688, 8.373, 5.203], [8.65, -0.043, 12.353], [7.721, 10.191, 6.266], [7.899, 9.098, 11.953], [3.812, 10.216, 6.513], [1.936, 1.716, 6.024], [3.934, 2.68, 10.214], [3.912, 8.673, 12.382], [5.612, 3.394, 6.617], [0.353, 2.418, 8.113], [10.269, 0.332, 6.619], [8.254, 7.881, 8.44], [9.652, 2.682, 10.304], [8.756, 3.938, 7.876], [3.432, 5.638, 8.323], [9.342, 2.672, 8.707], [1.588, 1.374, 10.427], [4.921, 10.362, 18.664], [6.486, 2.328, 10.417], [4.189, 8.945, 10.802], [5.474, 4.755, 10.63], [7.724, 1.254, 12.469], [1.348, 6.274, 9.87], [0.407, 1.832, 6.575], [3.043, 1.366, 8.293], [9.001, 9.326, 8.423], [4.945, 4.82, 6.194], [0.233, 7.231, 5.525], [1.843, 6.761, 12.476], [9.237, 6.753, 5.963], [3.382, 7.91, 9.848], [8.638, 3.799, 6.249], [2.546, 6.866, 8.948], [3.883, 5.871, 6.768], [1.753, 7.31, 6.05], [1.138, 5.8, 11.389], [6.768, 2.43, 12.008], [3.797, -0.031, 10.418], [9.83, 2.774, 5.748], [2.514, 5.866, 5.873], [5.71, 3.415, 8.221], [8.517, 7.008, 16.498], [1.512, 3.519, 12.974], [7.04, 8.724, 6.047], [5.209, 5.013, 13.354], [0.558, 2.262, 12.598], [8.46, 1.379, 8.229], [5.359, 3.335, 9.804], [9.875, 0.277, 11.348], [4.424, 7.41, 6.793], [7.081, 7.961, 11.146], [5.634, 8.903, 5.243], [6.201, 5.134, 12.064], [0.176, 1.677, 11.135], [9.16, 6.843, 7.586], [8.917, 5.226, 5.535], [3.098, 1.331, 9.88], [7.982, 7.391, 9.927], [3.354, 1.25, 6.724], [6.888, 8.104, 7.569], [10.078, 5.724, 11.918], [7.098, 3.296, 5.952], [4.581, 2.198, 6.213], [8.854, 0.055, 7.379], [2.947, 3.146, 13.598], [5.368, 2.251, 12.799], [1.863, 7.658, 7.67], [6.748, 6.654, 12.037], [5.767, 8.685, 10.556], [4.321, 2.436, 13.989], [8.114, 7.74, 5.3], [10.752, 1.298, 24.426], [8.482, 0.989, 19.115], [7.526, 1.986, 17.578], [7.943, 1.295, 24.477], [10.752, 4.8, 24.424], [9.574, 4.672, 20.825], [3.013, 3.046, 22.665], [5.508, 8.296, 24.428], [9.708, 8.35, 20.846], [4.606, 2.822, 18.611], [3.093, 4.77, 19.02], [1.547, 10.045, 24.053], [9.584, 2.354, 15.791], [5.722, 3.242, 20.328], [5.503, 1.303, 24.422], [4.23, 4.576, 20.702], [9.38, 1.297, 22.954], [3.1, 9.034, 15.564], [5.544, 6.546, 22.468], [1.585, 1.247, 20.459], [10.758, 8.298, 24.427], [2.322, 9.754, 19.082], [4.358, 1.35, 20.772], [5.5, 4.8, 24.428], [7.942, 4.796, 24.478], [5.538, 3.053, 22.468], [5.964, 3.237, 17.117], [6.797, 6.547, 24.053], [5.775, -0.183, 20.46], [4.131, 4.798, 22.952], [10.965, 3.085, 20.261], [10.279, 6.469, 20.238], [3.115, 1.258, 19.053], [8.263, 3.047, 22.664], [1.55, 6.547, 24.049], [9.204, 10.301, 13.882], [2.079, 3.011, 18.901], [9.613, 1.214, 20.813], [5.441, -0.237, 16.222], [10.789, 3.046, 22.47], [9.332, 8.326, 17.66], [2.763, 7.915, 13.739], [9.38, 4.797, 22.953], [7.196, 6.063, 17.589], [10.792, 10.045, 22.469], [2.693, 4.797, 24.475], [8.691, 5.197, 14.168], [11.064, 9.949, 20.406], [2.692, 1.296, 24.481], [7.949, 8.298, 24.479], [8.266, 10.046, 22.661], [6.792, 3.047, 24.051], [6.285, 6.631, 15.203], [3.39, 6.873, 18.861], [8.268, 6.548, 22.667], [6.8, 10.045, 24.052], [3.016, 10.047, 22.665], [5.542, 10.044, 22.47], [8.556, 6.739, 19.003], [10.792, 6.548, 22.467], [7.669, 4.277, 16.568], [4.135, 8.298, 22.953], [4.129, 1.297, 22.954], [2.342, 5.203, 17.114], [7.849, 9.711, 16.974], [3.019, 6.549, 22.659], [9.602, 7.633, 13.824], [1.543, 3.046, 24.054], [3.844, 0.896, 14.33], [9.384, 8.297, 22.954], [2.699, 8.295, 24.476], [9.94, 10.085, 18.756], [3.022, 0.957, 17.003], [10.246, 9.052, 14.464], [0.849, 6.61, 15.32], [6.919, 1.541, 20.343], [3.77, 0.016, 15.811], [10.413, 9.124, 16.143], [9.764, 2.607, 18.659], [1.249, 9.264, 13.729], [0.722, 4.46, 14.01], [10.046, 5.813, 13.712], [5.244, 5.14, 16.953], [7.306, 3.94, 12.273], [1.766, 4.317, 11.573], [1.668, 7.96, 20.678], [6.037, 7.85, 17.717], [11.008, 7.106, 18.167], [9.09, 3.218, 17.008], [3.022, 8.253, 19.726], [3.678, 6.505, 14.905], [6.307, 9.492, 17.606], [5.014, 3.123, 15.309], [10.192, 4.662, 17.05], [6.682, 4.344, 18.992], [0.862, 5.917, 16.839], [5.082, 5.593, 15.076], [11.889, 5.081, 19.993], [7.284, 9.696, 19.328], [4.375, 8.619, 20.75]]}, "run_times": ["melt and quench of 2 cells with the learned potential PET-MAD, 64 runs (172 atoms): 2,081 to 5,936 s each on 4 vCPUs (AMD EPYC, Intel Xeon).", "r²SCAN relaxation, 128 runs (172 atoms): 104 to 733 s each on 16 vCPUs (AMD EPYC, Intel Xeon).", "HSE06 single point, 4 runs (172 atoms): 557 to 805 s each on 16 vCPUs (AMD EPYC)."]}